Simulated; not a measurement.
{"formula": "AgGaTeSe", "space_group": "Cc", "property": "point defect", "of": {"defect": "N on Se's site"}, "method": {"name": "r²SCAN+rVV10 supercell at one k-point, searched from several starting structures in PBEsol, corrected for its size, and set against HSE06's band edges", "program": "VASP 6.6.1, with our DFT code for the band edges and the permittivity, and pydefect 0.10.1 for the correction", "known_error": "Twenty-four acceptors' levels were 0.26 eV from measured ones on average, and mostly too deep; formation energies were 0.5 eV off for Schottky and Frenkel pairs, nearly all in halides, and a like calculation of neutral oxygen vacancies was 0.8 eV off."}, "notes": ["Charges from +1 to −1 were calculated, in a supercell of 48 atoms whose images lie 11.2 Å apart. There, at one mean-value k-point, away from Γ, VASP relaxed ten defect structures with PBEsol, and then, with r²SCAN+rVV10, the best at each charge that the defect held. A relaxation stops, often at its first step in the second functional, once it is predicted to gain under 4 meV more in the first or 8 meV in the second, and that gain is counted. One that runs out of steps may have up to 50 meV left. The size correction (after Kumagai and Oba) uses a static permittivity of 11.2 to 11.7 by axis.", "N₂ is taken as no richer than at 1000 K and 1 bar, and all else is at 0 K.", "Only the nearest neighbours are listed, so longer bonds may be left out.", "The remaining notes are on the crystal's structure and ground state.", "r²SCAN+rVV10 puts Cu's and Ag's filled d levels too high, so such a compound's gap is typically 0.6 to 1.1 eV too narrow, and can close."], "caution": "Some of these results are doubtful; see the notes after them.", "values": {"host_band_gap_eV": 1.29, "stable_charges": [0, -1], "transition_levels": [{"charges": "0/-1", "above_valence_band_eV": 0.03, "below_conduction_band_eV": 1.26, "kind": "shallow acceptor"}], "formation_energy_with_fermi_level_at_valence_band_top_eV": {"0": 2.91, "-1": 2.94}, "formation_energy_with_fermi_level_in_mid_gap_eV": 2.29, "growth_for_these_energies": {"favours_the_defect": "most", "chemical_potentials_from_elements_at_0_K_eV": {"N": -1.03, "Se": -0.68}, "in_equilibrium_with": ["the phases into which the crystal would decompose, in its place", "elemental Ag", "N₂ gas at 1000 K and 1 bar", "solid Ag₂Te from the Materials Project", "solid Ga₂Se₃ from the Materials Project", "solid AgGaTe₂ from the Materials Project"]}}, "structure": {"cell": {"a": 8.706, "b": 8.704, "c": 7.113, "beta": 126.12}, "sites": [["Ag", "4a", 0, 0.135, 0], ["Ga", "4a", 0.0229, 0.3848, 0.4991], ["Te", "4a", 0.152, 0.1351, 0.7505], ["Se", "4a", 0.1268, 0.3899, 0.2485]], "relaxed_in": "r²SCAN+rVV10", "starting_structure": "a calculated one from the Open Quantum Materials Database"}, "ground_state": {"method": "r²SCAN+rVV10", "program": "our DFT code", "energy_above_hull_meV_per_atom": 12, "magnetic_order": "none"}, "notes_on_the_results": {"notes": ["Aligned by the mean electrostatic potential, HSE06's valence-band top lies 0.30 eV below r²SCAN+rVV10's, and its conduction-band bottom 0.24 eV above r²SCAN+rVV10's, whose gap is 0.76 eV with the supercell's settings. These values leave out spin–orbit coupling, which narrows the ground state's gap by 0.09 eV. Unless it is said below, a deep level stays put while those edges move, so its depth changes by that edge's shift.", "The level (0/−1) is shallow: no deeper state of its hole was found by a search that began in PBEsol, and a hydrogen-like model with a calculated band mass of 0.32 free-electron masses binds it by roughly 0.033 eV.", "At a charge of −1, it has 2 Ga at 1.89 Å and 2 Ag at 2.24 Å, where Se had 2 Ga at 2.43 Å and 2 Ag at 2.64 Å, and lies 0.3 Å off the site.", "These energies put the crystal 12 meV per atom above its competing phases of other formulas, which is within the functional's error, so it is taken as level with them, which narrows the chemical potentials' range or fixes them.", "With the Fermi level at the valence-band top, the formation energy is 4.91 eV at a charge of +1. By these runs that charge is never stable, and in a larger cell the defect may not keep it."]}, "run_times": {"this_property": ["Our DFT code, r²SCAN single point, 2 runs (8 atoms): 15 s (48 k-points) and 31 s (180 k-points) on 4 vCPUs (AMD EPYC).", "Our DFT code, r²SCAN single point with band energies (8 atoms, 5×5×5 k-mesh, bands at 171 k-points): 18 s on 16 vCPUs (AMD EPYC).", "Our DFT code, r²SCAN single point with band energies, 2 runs (8 atoms): 15 s (80 k-points, bands at 4 k-points) and 20 s (5×5×5 k-mesh, bands at 5 k-points) on 4 vCPUs (AMD EPYC).", "Our DFT code, HSE06 single point with band energies (8 atoms, 75 k-points, bands at 1 k-point): 1.8 min on 16 vCPUs (AMD EPYC).", "Our DFT code, HSE06 single point (8 atoms, 75 k-points): 94 s on 16 vCPUs (AMD EPYC).", "Our DFT code, r²SCAN DFPT Γ-point phonons, permittivity and Born charges with their ground state (8 atoms, 5×5×5 k-mesh, 294-point k-mesh for the density and further k-points of its own for the field's response): 3.2 min on 16 vCPUs (AMD EPYC).", "pydefect, finite-size charge corrections, 9 runs: 2 to 3 s each on 4 vCPUs (AMD EPYC), summing to 21 s.", "Its runs, timed or not, include those on the perfect crystal, and any on an element, but not those behind its hull of competing phases."]}}